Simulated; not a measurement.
{"film": "amorphous In–W–Zn oxide (In:W:Zn = 3:1:2)", "defect": "one added H", "series": "Added H atoms in amorphous In–W–Zn oxide (In:W:Zn = 3:1:2), from site to site", "method": "Plane-wave PAW DFT in our DFT code, at the one k-point (¼, ¼, ¼) and at the film's own fixed lattice. r²SCAN found the structures, with the middle of a smooth cutoff at 330 eV in the searches and then at 540 eV. HSE06, DD-PBE0 and HISS are single points at those structures, at 510 eV. DD-PBE0 has 1/ε∞ = 0.254 of exact exchange, by the film's calculated ε∞, and HISS is a double range-separated hybrid. An even number of electrons was relaxed without spin, and then tested for a lower magnetic state in r²SCAN, but in the hybrids' single points only at saddles with a narrow gap, and where W has about a fifth or more of r²SCAN's highest filled level. \"HSE06, relaxed\" is no single point, but has each structure converged again in HSE06. At each charge DFT relaxed starting structures about the site, and for a full shell that stayed there a learned potential proposed more. The lowest form at the site was taken, which needn't be the lowest in the cell. Where hops were searched, it then settled, step by step, into any lower minimum that it reaches with its electrons kept, either over less than 0.2 eV or, if that minimum is no hop away, by a way no higher than its lowest hop. Values are for the settled form unless they say otherwise. No search was made for single electrons on one or two W ions, which r²SCAN may not hold. H was searched throughout one sphere, of radius 3.5 Å about an O, so its forms lie at different places. At +1 it's a hydroxyl. At −1 it was searched as H⁻ on metal, and separately as a hydroxyl beside two electrons that metals trap within 4.2 Å of the H, and a level takes the lower of those in each method unless it says otherwise. That second search mostly began by drawing two metals together as the O between them made way, or by making room for a lone pair on any Sn, Sb or Ge. It had no learned potential, hops or settling, so how fast its form arises is unknown, and charge 0 wasn't started from it. A formation energy has the Fermi level at the conduction edge, counts O from ½O₂ and H from ½H₂ at rest, and has Kumagai and Oba's correction for a charge's images. A level (q/q′) is the Fermi level at which those charges tie. Levels are counted from the same method's conduction edge in the perfect cell, with its atoms at rest, so a negative one is in the gap and a positive one in the band. That edge is at Γ, from a 2×2×2 mesh. Electrons that spread over more than a quarter of the atoms are the band's, and give no value. Atoms' shares and charges, lengths and harmonic wavenumbers are r²SCAN's. A free energy adds the ideal gas and three modes for each atom that comes or goes, and no other change in the film's vibrations or edges. To see whether the glass itself had relaxed, each full shell's form was undone, with any missing O put back in the best of up to 25 holes. A form one hop away wasn't, and may include such a gain. It's the end of one of the lowest few hops, and others may end lower. A metal counts as bonded to O and to H within 2.65 and 2.45 Å for In, 2.55 and 2.25 Å for W and 2.5 and 2.25 Å for Zn. A bond to O is broken or made if it passes that by 0.15 Å on both sides. Coordinates are in Å from the O, the vacant site, the H or the middle of two H.", "film's_making": "The film is modelled by 6 cubic and periodic cells of 155 atoms, with no surface and no hydrogen of their own. They're fully oxidised (In at +3, W at +6, Zn at +2), so no cation dopes them, and they have no carriers. A learned potential cooled each from a melt, at 30 K/ps from 1,900 to 700 K, at no pressure. Its cations began mixed at random, and cells so small can't show whether they would separate. r²SCAN relaxed the cells to zero pressure, though a cube keeps a shear stress, mostly of 1 to 2 GPa, and aged them: it put a vacancy (neutral, and +2) or a proton at each O, or a hydride beside each metal atom, relaxed, undid that and relaxed again, and kept forms that were over 0.04 eV lower with no O–O or metal–metal bond. A wider search can still find lower ones. A sputtered or ALD film isn't made so, and its structure may differ.", "known_errors": "A random sample of defects was repeated, across some tens of amorphous oxides of In or Sn with various other cations. At the same structures, 34 r²SCAN levels differed in VASP by 0.03 eV, and 70 formation energies by 0.05 (root mean squares; 2 and 4% of the gap). From each method's conduction edge, 136 levels lay on average 0.53 eV higher in r²SCAN than in the RPA with G₀W₀'s edge, and 0.38 higher in HSE06 (20 and 14% of G₀W₀'s gap). DD-PBE0's and HISS's differed from the RPA's by 2 and 4% of it (root mean squares), though their gaps are 19 and 23% wider. None of those was a one-electron level, or that of a hydroxyl's own search. At 16 sites in ten oxides with other cations than In, Ga and Zn, about 50% more starts were added to r²SCAN's search for a hydroxyl at −1. Fourteen kept their energy within 0.05 eV. One came out 0.09 eV higher, and one 0.74 lower, which lowers its level by about a third of r²SCAN's gap. The following tests are of the same methods in amorphous In–Ga–Zn oxides. At 34 sites r²SCAN's search was repeated with twice the effort and another seed. Of their 60 forms, 49 kept their energy within 0.05 eV. Seven came out lower, by up to 0.4 eV (about 30% of r²SCAN's gap), and four higher, by up to 0.75. Forms in five compositions were relaxed again in cells eight times as large, in r²SCAN at the lower cutoff and with no new search. Some bare vacancies then gave their electrons to the band, and fell by 0.4 to 1.5 eV (30% of r²SCAN's gap or more), so the small cell can hold forms that a film wouldn't. They were all three neutral ones whose filled level lay within 0.3 eV of the conduction edge, three of 13 from there to 0.7, and seven of nine at +1 within 0.6, but none of 13 deeper forms. With electrons kept at the defect, 39 levels moved by 0.05 eV (root mean square; 4% of that gap), and 81 formation energies by 0.06, but 20 others, in which more than five atoms move over 0.5 Å, by 0.18 (15%). Those tests were made before the hydroxyl was searched at −1. With about twice the starts its energy stayed within 0.05 eV at 17 of 24 sites, fell at six, by up to 0.3 eV (about 25% of r²SCAN's gap), and rose at one, by 0.4. A site then also starts from the whole cell's other minima, which lowered about one in eight, by a median of 0.3 eV and up to 1.2. Others may be missed by as much. In cells eight times as large, 20 forms with two electrons trapped beside one H were relaxed again too. Five of the nine whose filled level lay over r²SCAN's conduction edge or within 0.3 eV of it gave them to the band, but none of 11 deeper ones. With their electrons kept, their levels moved by 0.05 eV (root mean square; 3% of r²SCAN's gap). With the hydroxyl, 13 r²SCAN levels differed in VASP by 0.02 eV (2% of the gap), and 11 lay on average 0.57 eV over the RPA's, HSE06's 0.36 over, DD-PBE0's 0.04 under and HISS's 0.06 over (19, 12, 1 and 2% of G₀W₀'s gap). The correction for images puts its whole charge at the H, which by a model of two point charges lowers its level by about 0.02 eV.", "lab_check": "Nothing that this method gives for defects in this film has been checked against measurements. Against six measured amorphous oxides with Sn or Mg, HSE06's gaps were on average 31% too narrow, and HISS's and DD-PBE0's 12 and 15% off (root mean squares). What follows is of the same method in oxides of In, Ga and Zn alone. We found no measured thermodynamic level or formation energy of this defect in an amorphous film, so those and their trends with composition are unchecked. r²SCAN and HSE06 make H a shallow donor in crystalline ZnO, In₂O₃ and β-Ga₂O₃, as H or muonium is observed to be, while DD-PBE0 and HISS put its (+1/−1) level 0.3 eV under β-Ga₂O₃'s conduction edge. In dense amorphous InGaZnO₄ each method makes the lowest H⁺ stabler than the lowest H⁻ up to the conduction edge, in all eight cells, and in HSE06 no neutral atom was stable at any of 58 sites, as measured carriers and muons imply. A hydroxyl beside two trapped electrons, which was searched after that check, is stabler than the cell's lowest H⁺ at the edge in one of them in DD-PBE0 and HISS, and in none in r²SCAN or HSE06. With no bar set, H⁻'s filled level there (at the 50 or so sites where it stood out from the valence band) was on average 27% shallower in HSE06 than a measured state that grows with H but may be OH's, and 3 to 6% deeper in HISS and DD-PBE0. Five of hydrogen's harmonic wavenumbers in crystalline ZnO and In₂O₃ were 5.3% from measured ones in r²SCAN (root mean square, with the stretches' anharmonicity taken out), which just misses our bar of 5%. HSE06's gap of amorphous InGaZnO₄ is 21% under measured ones, and DD-PBE0's and HISS's are 8 to 9% over.", "cell": {"atoms": "In30 W10 Zn20 O95", "side_Å": 12.56, "film's_density_g/cm³": 6.67}, "site": "cell 5, site 116, an O that was chosen at random, apart from its cell's others", "cell's_gap_eV": {"r²SCAN": 1.87, "HSE06": 2.98, "DD-PBE0": 3.73, "HISS": 3.85, "HSE06, relaxed": 3.05}, "calculated_static_permittivity_in_the_correction": 18.7, "charges": [{"charge": "+1", "starting_structures": "57, of which 15 went to another place or bonding", "hydrogen_is": "a hydroxyl", "hydrogen": [{"nearest_O_Å": 0.973, "next_O_Å": 1.91, "between_those_O_Å": 2.57, "nearest_O's_metals": "Zn at 2.04 Å (4 O), In at 2.16 Å (6 O), In at 2.18 Å (6 O)", "Bader_charge_e": 0.58}], "from_the_chosen_site_Å": 3.35, "film's_change": {"furthest_move": "O by 0.90 Å", "move_over_0.5_Å": "3 O", "bonds_broken": "1 In–O and 1 Zn–O", "bonds_made": "1 In–O and 1 Zn–O"}, "atoms_within_3.5_Å_xyz": "H 0.00 0.00 0.00; O -0.32 0.12 -0.91; O -1.16 -0.26 1.50; In -2.22 0.76 -0.10; Zn -0.09 -1.98 1.47; Zn -0.03 -1.68 -1.82; In 1.38 1.18 -1.76; O 2.56 0.29 -0.20; O 0.68 -2.62 -0.32; O 0.79 2.64 -0.13; O 1.26 1.04 2.28; Zn 2.40 -1.65 0.12; W -0.46 1.21 2.71; O -1.46 2.27 1.38; O 1.48 -0.68 -2.83; O 1.85 -1.93 2.04; O -1.87 2.64 -1.15; Zn 2.88 1.47 1.26", "H's_wavenumbers_cm⁻¹": [3582, 954, 824], "formation_energy_eV": {"r²SCAN": -0.1, "HSE06": -0.01, "DD-PBE0": 0.32, "HISS": 0.22, "HSE06, relaxed": 0.01}, "of_which_the_images'_correction_in_r²SCAN_eV": 0.09}, {"charge": "0", "searched_without": "any start from the hydroxyl beside trapped electrons, which with one electron may be a form too, and the lowest", "starting_structures": "2, of which 1 gave electrons to the conduction band", "hydrogen_is": "H on metal", "hydrogen": [{"nearest_O_Å": 2.323, "its_metals": "Zn at 1.81 Å (4 O), In at 2.29 Å (6 O)", "Bader_charge_e": -0.13}], "from_the_chosen_site_Å": 2.36, "film's_change": {"furthest_move": "O by 1.61 Å", "move_over_0.5_Å": "5 O", "bonds_broken": "1 In–O and 1 Zn–O", "bonds_made": "1 Zn–O"}, "formation_energy_eV": {"r²SCAN": 2.38}}, {"charge": "−1", "searched_as": "H⁻ on metal", "starting_structures": "45, of which 8 went to another place or bonding and 5 gave electrons to the conduction band", "hydrogen_is": "H on metal", "hydrogen": [{"nearest_O_Å": 2.609, "its_metals": "In at 1.78 Å (5 O), Zn at 2.08 Å (4 O)", "Bader_charge_e": -0.42}], "from_the_chosen_site_Å": 2.64, "film's_change": {"furthest_move": "O by 2.03 Å", "move_over_0.5_Å": "5 O", "bonds_broken": "1 In–O and 1 Zn–O", "bonds_made": "1 In–O, 1 W–O and 1 Zn–O"}, "H's_wavenumbers_cm⁻¹": [1581, 772, 600], "highest_filled_Kohn–Sham_level_with_over_8%_on_H,_where_near_or_over_the_valence_edge_eV": {"r²SCAN": -1.74, "HSE06": -2.63, "DD-PBE0": -3.37, "HISS": -3.38}, "formation_energy_eV": {"r²SCAN": 0.84, "HSE06": 0.66, "DD-PBE0": 0.31, "HISS": 0.31}, "of_which_the_images'_correction_in_r²SCAN_eV": 0.08, "to_add_for_a_free_energy_eV": {"for its H, against 0.05 bar of H₂": {"100 °C": 0.3}}}, {"charge": "−1", "searched_as": "a hydroxyl beside two trapped electrons", "starting_structures": "95, of which 10 went to another place or bonding, 34 gave electrons to the conduction band and 9 trapped their charge elsewhere in the film", "hydrogen_is": "a hydroxyl", "hydrogen": [{"nearest_O_Å": 0.977, "next_O_Å": 1.97, "between_those_O_Å": 2.92, "nearest_O's_metals": "Zn at 2.15 Å (5 O), Zn at 2.17 Å (4 O), In at 2.19 Å (6 O)", "Bader_charge_e": 0.57}], "trapped_electrons": {"of_the_highest_filled_level": "In with 3 O has 18% (and gains 0.64 e), In with 4 O has 10% (and gains 0.35 e)", "closest_of_those_metals": "In–In at 3.15 Å, against 4.28 in the perfect film"}, "from_the_chosen_site_Å": 3.36, "film's_change": {"furthest_move": "O by 2.55 Å", "move_over_0.5_Å": "2 O, 3 Zn and 2 In", "bonds_broken": "4 In–O and 2 Zn–O", "bonds_made": "2 In–O and 4 Zn–O"}, "atoms_within_3.5_Å_xyz": "H 0.00 0.00 0.00; O -0.63 0.41 0.63; O 1.53 -0.33 -1.20; Zn -1.80 1.37 -0.90; Zn 0.15 -0.44 -2.44; In 0.81 1.69 1.68; In 1.98 -1.70 0.29; Zn -2.12 -0.98 1.35; O 2.14 -0.05 1.72; O -1.77 -0.14 -2.11; O -0.44 2.57 -1.49; O 1.81 2.49 0.01; O -2.23 -2.41 0.14; O 0.66 -3.21 -0.35; Zn -2.05 -2.04 -1.72; O -3.25 1.22 0.29", "H's_wavenumbers_cm⁻¹": [3492, 984, 860], "trapped_electrons'_Kohn–Sham_level_eV": {"r²SCAN": -1.2, "HSE06": -1.82, "DD-PBE0": -2.53, "HISS": -2.35, "HSE06, relaxed": -1.85}, "formation_energy_eV": {"r²SCAN": 0.84, "HSE06": 0.58, "DD-PBE0": 0.25, "HISS": 0.41, "HSE06, relaxed": 0.55}, "of_which_the_images'_correction_in_r²SCAN_eV": -0.01, "relaxed_at_+1,_in_r²SCAN_at_the_lower_cutoff": {"over_the_form_given_at_+1_eV": -0.01, "film's_furthest_atom_from_its_first_place_Å": 0.92}}], "level_(+1/−1)_from_the_conduction_edge_eV": {"r²SCAN": 0.47, "HSE06": 0.29, "DD-PBE0": -0.04, "HISS": 0.04}, "that_level_with_each_form_at_−1_eV": {"searched as H⁻ on metal": {"r²SCAN": 0.47, "HSE06": 0.33, "DD-PBE0": -0.01, "HISS": 0.04}, "searched as a hydroxyl beside two trapped electrons": {"r²SCAN": 0.47, "HSE06": 0.29, "DD-PBE0": -0.04, "HISS": 0.1, "HSE06, relaxed": 0.27}}, "stable_charge_at_the_conduction_edge,_before_any_hop": {"r²SCAN": "+1", "HSE06": "+1", "DD-PBE0": "−1"}, "those_methods_agree_on_it": false, "notes": ["At charge +1, the film doesn't go back once the defect is undone, but in r²SCAN stays 0.05 eV over where it began.", "At charge 0, relaxing in HSE06 led to another structure, with a move of 0.8 Å, so that has no value.", "In the first form at −1, relaxing in HSE06 led to another structure, with a move of 0.8 Å, so that has no value.", "In the first form at −1, the film doesn't go back once the defect is undone, but in r²SCAN stays 0.05 eV over where it began.", "In the second form at −1, a start whose charge was trapped further off, and so doesn't count as this defect's, lay 0.8 eV lower in the search.", "In the second form at −1, the film doesn't go back once the defect is undone, but in r²SCAN stays 1.05 eV over where it began."], "note_on_the_runs": "A run of rough relaxations has up to four, with the time of all and the steps of the longest.", "run_times": ["rough r²SCAN relaxations of a search, in our DFT code, 59 runs (155 to 156 atoms): 52 to 2,860 s each on 4 vCPUs (AMD EPYC, Intel Xeon).", "relaxations with a learned potential, and not DFT, 2 runs (156 atoms): 6 to 7 s each on one shared H100.", "r²SCAN relaxation and single point, in our DFT code, 8 runs (155 to 156 atoms): 210 to 611 s each on 8 vCPUs (AMD EPYC, Intel Xeon).", "single points in HSE06, DD-PBE0, HISS, with the search for lower states, in our DFT code, 5 runs (155 to 156 atoms): 45 to 166 s each on one H100.", "HSE06 relaxation and single point, in our DFT code, 5 runs (155 to 156 atoms): 31 to 53 s each on one H100.", "r²SCAN force constants by finite differences, in our DFT code, 3 runs (156 atoms): 329 to 712 s each on 8 vCPUs (Intel Xeon).", "the molecule H₂ in each method, in our DFT code (2 atoms): 42 s on one H200.", "single points in r²SCAN, HSE06, DD-PBE0, HISS, with the search for lower states, in our DFT code (155 atoms): 114 s on one H100.", "single points in HSE06, with the search for lower states, in our DFT code (155 atoms): 40 s on one H100."]}